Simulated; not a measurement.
{"formula": "AuF3", "space_group": "P6_122", "property": "band gap under pressure", "method": {"name": "r²SCAN+rVV10, from cells of slightly less and more volume with the shape and atoms relaxed, at 0 K", "program": "dft", "known_error": "In our tests of r²SCAN on nine mostly stiff crystals without moments, the gap's dE/d ln V was on average 1.0 eV from the measured one and its dE/dP 7 meV per GPa, though a soft crystal's error per GPa can be many times that."}, "notes": ["Its molecules, chains or layers are only weakly bound to one another, so the modulus, and any slope per GPa, is rough.", "The slopes leave out spin–orbit coupling, which can change them.", "The remaining notes are on the crystal's structure and ground state.", "In our tests on compounds of Rh, Ir, Pd, Pt or Au with oxygen or a halogen, the gap in r²SCAN+rVV10 was typically 30 to 50% narrower than HSE06's, which may itself be too wide.", "With spin–orbit coupling a gap in r²SCAN+rVV10 is usually too narrow, so it needn't be nearer the real one than the gap without."], "structure": {"cell": {"a": 4.981, "c": 16.574}, "sites": [["Au", "6b", 0.235, 0.47, 0.25], ["F", "6a", 0.1426, 0, 0], ["F", "12c", 0.2214, 0.5414, 0.6623]], "relaxed_in": "r²SCAN+rVV10", "starting_structure": "a calculated one from the Materials Project"}, "values": {"gap_slope_with_pressure_meV_per_GPa": -76.6, "gap_slope_with_log_volume_eV": 2.2, "least_direct_gap_slope_with_log_volume_eV": 1.7, "hydrostatic_bulk_modulus_GPa": 28.7}, "ground_state": {"method": "r²SCAN+rVV10", "program": "dft", "energy_above_hull_meV_per_atom": 0, "band_gap_eV": 2.05, "band_gap_with_spin_orbit_eV": 1.92, "magnetic_order": "none"}, "notes_on_the_results": {"notes": ["With 2% less and more volume (steps of 0.02 in ln V), and the shape and atoms relaxed, the pressure changes by +0.62 and −0.53 GPa, which is a bulk modulus of 28.7 GPa. Each 1% of volume changes a by 0.51% and c by −0.02%.", "The r²SCAN+rVV10 gap changes by −43 meV when squeezed and by +45 meV when stretched, so dE/d ln V is 2.20 eV and dE/dP is −76.6 meV per GPa.", "The least direct gap changes by −33 meV when squeezed and by +35 meV when stretched, so its dE/d ln V is 1.70 eV and its dE/dP is −59.3 meV per GPa."]}, "run_times": {"this_property": ["r²SCAN+rVV10 relaxation in a fixed cell, 5 runs (24 atoms, 192 k-points): from 12 s (1 step) to 28 s (5 steps) on 16 vCPUs (AMD EPYC), summing to 1.8 min.", "r²SCAN+rVV10 single point with band energies, 3 runs (24 atoms, 50 k-points, bands at 15 k-points): 9 to 10 s each on 16 vCPUs (AMD EPYC), summing to 28 s.", "Together these used 36 vCPU-minutes."]}}